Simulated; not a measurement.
{"formula": "Sc2Pt3Ge2", "space_group": "Pbam", "property": "optical response and colour of a metal", "method": {"name": "r²SCAN", "program": "dft", "known_error": "In our tests on 21 metals, its reflectance near 633 nm missed the measured one by 4 percentage points in the median, but by 19 to 28 in copper, TiN and AuAl₂, and in an earlier test by 38 in VN."}, "notes": ["The spectrum is that of independent particles, without local fields or spin–orbit coupling. The free electrons' damping isn't calculated, but taken as 0.1 eV. The transitions between bands are smeared by 0.1 eV, and their lifetimes, which would smooth peaks and dips, are left out.", "A reflectance is a flat surface's at normal incidence, and the colour is that of its mirror reflection in daylight. They and ε are means over polarisations. The film is free-standing and has that mean ε, and the sunlight is AM1.5G. The sphere is far smaller than the wavelength, and a value for a range is a mean over photon energy.", "The lowest plasmon is taken as the first energy at which ε₁ rises through zero with an ε₂ under 2, or under 5 if that zero is sharp. The strongest peak of energy loss can lie far higher. Over 8 eV ε₁ often grazes zero, so the plasmon can be many eV wide, and another zero could have counted. Its energy hasn't been tested against measurement."], "structure": {"cell": {"a": 6.473, "b": 8.902, "c": 4.078}, "sites": [["Sc", "4g", 0.1064, 0.3343, 0], ["Pt", "2a", 0, 0, 0], ["Pt", "4h", 0.1862, 0.5803, 0.5], ["Ge", "4h", 0.0763, 0.8456, 0.5]], "relaxed_in": "r²SCAN", "starting_structure": "a guess, made by putting other elements into another crystal's structure, and relaxing or resizing it with learned potentials"}, "values": {"unscreened_plasma_energy_of_free_electrons_eV": 2.24, "least_unscreened_plasma_energy_over_polarisations_eV": 1.55, "polarisation_of_plasmon_and_onset": "along c", "lowest_plasmon_eV": 17.17, "interband_onset_eV": null, "reflectance_percent": {"450 nm": 46, "550 nm": 51, "633 nm": 53, "650 nm": 53}, "permittivity_at_633_nm": {"ε1": 12, "ε2": 28}, "interband_ε2": {"0.5 eV": 1.2, "0.75 eV": 9.1, "1 eV": 20, "1.25 eV": 21, "1.5 eV": 22, "2 eV": 28, "3 eV": 17, "5 eV": 11}, "colour_CIELAB": {"L*": 77, "a*": 1, "b*": 5, "C*": 5}, "sunlight_absorbed_by_an_opaque_piece_percent": 50, "daylight_through_a_10_nm_film_percent": 21, "width_of_hyperbolic_range_eV": 0.0, "absorption_of_a_small_sphere_in_water_um2_per_um3": {"400 to 700 nm": 11, "700 to 1350 nm": 3.2}, "mean_interband_ε2_from_800_to_2500_nm": 15}, "ground_state": {"method": "r²SCAN", "program": "dft", "energy_above_hull_meV_per_atom": 0, "magnetic_order": "none"}, "notes_on_the_results": {"notes": ["The free electrons' plasma energy is 2.24 eV (1.5 along a, 2.3 along b and 2.7 along c). The plasmon is given for light polarised along c, where the crystal conducts best. That polarisation's ε₁ first rises through zero at 0.47 eV, but with an ε₂ of 7.1 that is too damped to count as a plasmon. The lowest zero that is sharp, or has little loss, is the plasmon at 17.17 eV.", "Up to 8 eV, the mean ε₂ of the transitions between bands has a local peak of 28 at 2.0 eV. For light polarised along c, the ε₂ of the transitions between bands is already over 1 at 0.3 eV, the lowest energy that is looked at, so no onset is given. But it falls under 1 higher up. Counting only energies below 5 eV, it stays there longest from 0.35 eV, and that stretch ends at 0.59 eV. A clear window, in which it stays under 1 just above the plasmon, is looked for only where the plasmon lies under 5 eV.", "At 633 nm, by axis, ε is 12 + 40i along a, 13 + 31i along b and 9.5 + 14i along c. Depending on the polarisation, it reflects 61% along a, 56% along b and 43% along c, a contrast of 18 points.", "The absorption of a small sphere of it in water has no strong, clear peak between 0.5 and 5 eV, but rises to 49 μm² per μm³ by 5 eV. The sphere's plasmon needs ε₁ near −3.5 and a small ε₂.", "From 3.87 eV to 4.43 eV, ε₁ is negative for one polarisation and positive for another, and that is the widest of several such stretches. But to count as hyperbolic it has to be larger in size than ε₂ in both, and no such range is 0.05 eV wide. Within that stretch it comes nearest at 4.22 eV, where ε is 0.82 + 12i along a, −1.3 + 14i along b and 1.5 + 16i along c."]}, "run_times": {"this_property": ["r²SCAN single point with independent-particle optics (14 atoms, 280 k-points, 140-point k-mesh for the optics, 225 bands, k·p interpolation between the k-points): 1.9 min on 4 vCPUs (AMD EPYC)."]}}